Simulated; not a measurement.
{"formula": "MgZrZn", "space_group": "I4mm", "property": "orbital make-up of the electronic states", "method": {"name": "r²SCAN, with Löwdin's projections of the states", "program": "our DFT code", "known_error": "In our tests on 61 crystals, our DFT code and VASP agreed within 0.05 eV on a centre and 1 point on a share nine times in ten, but another choice of orbitals often changes a share by 10 to 60% of itself, and typically moves a centre by 0.1 eV, or by 0.3 for an early metal's d and 0.7 for a metal's p."}, "notes": ["Our DFT code projects the states on free atoms' orbitals, made orthogonal by Löwdin's method, and our own script averages over energy, so counts and shares are approximate.", "A shell's centre is the mean energy of the middle 80% of its filled states, over all its element's atoms, and its marks are the means around their 10% and 90% points. Its count includes its share of the bonds, so a formally empty shell has one too.", "In our tests against measurement (in arXiv:1505.05245 and arXiv:2007.11150), r²SCAN put the d states of Zn and Cd 1.6 to 3.2 eV too high.", "Energies are from the Fermi level, and states are counted down to −17 eV. A shell may have gaps between its marks, so its centre is a mean and needn't be a level. Weight in a distant band can pull a mark far out, and the centre too.", "Densities of states are of both spins, and are converged to about 5%, except beside narrow peaks and in dips. Those at the Fermi level are averaged over about 0.1 eV, so beside a steep edge they take in its tail.", "The rest of the states lies in shells that aren't named, such as most elements' outer s, or in no orbital, as between the atoms. Most metals' empty p shells aren't projected on, so their neighbours' counts and shares take in part of that weight."], "caution": "The crystal's structure or ground state is in some doubt; see the notes after the results.", "structure": {"cell": {"a": 3.107, "c": 12.033}, "sites": [["Mg", "2a", 0, 0, 0], ["Zr", "2a", 0, 0, 0.3025], ["Zn", "2a", 0, 0, 0.6488]], "relaxed_in": "r²SCAN", "starting_structure": "a calculated one from the Alexandria database"}, "values": {"filled_shells": {"Zr 4d": {"electrons_per_atom": 3.6, "centre_eV": -1.42, "lower_mark_eV": -3.8, "upper_mark_eV": -0.3}, "Zn 3d": {"electrons_per_atom": 10.0, "centre_eV": -7.35, "lower_mark_eV": -7.5, "upper_mark_eV": -7.2}}, "states_at_the_fermi_level_per_eV_per_atom": 0.53, "mean_states_per_eV_per_atom_in_ranges_from_the_fermi_level": {"−1.5 to 0 eV": 0.72, "−0.3 to 0 eV": 0.57, "0 to 0.3 eV": 0.49, "0 to 1.5 eV": 0.47}, "shares_at_the_fermi_level_percent": {"Zr 4d": 74, "Zn 3d": 1, "the rest": 25}, "states_at_the_fermi_level_per_eV_per_atom_of_its_element": {"Zr 4d": 1.18, "Zn 3d": 0.013}}, "ground_state": {"method": "r²SCAN", "program": "our DFT code", "energy_above_hull_meV_per_atom": 66, "magnetic_order": "ferromagnetic", "kind_of_order_is_decided_in_this_method": false}, "notes_on_the_results": {"notes": ["Within 1.5 eV of the Fermi level the density of states, per eV and atom and averaged over about 0.1 eV, is highest (0.87) at −0.65 eV. It stays above half of that from −1.78 to +0.38 eV, which reaches beyond those 1.5 eV. Within 1.5 eV of the Fermi level it is lowest (0.38) at +0.60 eV.", "The remaining notes are on the crystal's structure and ground state.", "The magnetic order is undecided, since the lowest states are too close to rank with confidence. DFT often gives a metal weak moments that the real one lacks, so this one's may not be real."]}, "run_times": {"this_property": ["Our DFT code, r²SCAN single point with density of states, 2 runs (3 atoms, 22×22×22 k-mesh for the density of states, spin-polarised): 30 s (12×12×12 k-mesh) and 56 s (18×18×18 k-mesh) on 16 vCPUs (AMD EPYC)."]}}